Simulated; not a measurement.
{"formula": "TeO2", "space_group": "Fdd2", "property": "point defect", "of": {"defect": "interstitial Li"}, "method": {"name": "r²SCAN supercell at one k-point, searched from several starting structures in PBEsol, corrected for its size, and set against HSE06's band edges", "program": "VASP 6.6.1, with our DFT code for the band edges and the permittivity, and pydefect 0.10.1 for the correction"}, "notes": ["Charges from +1 to −1 were calculated, in a supercell of 54 atoms whose images lie 10.0 Å apart. There, at one mean-value k-point, away from Γ, VASP relaxed four defect structures with PBEsol, and then, with r²SCAN, the best at each charge that the defect held. A relaxation stops, often at its first step in the second functional, once it is predicted to gain under 4 meV more in the first or 8 meV in the second, and that gain is counted. One that runs out of steps may have up to 50 meV left. The size correction (after Kumagai and Oba) uses a static permittivity of 5 to 28 by axis.", "The band edges are HSE06's, by our DFT code, 4.4 eV apart. Aligned by the mean electrostatic potential, HSE06's valence-band top lies 0.55 eV below r²SCAN's, and its conduction-band bottom 0.31 eV above r²SCAN's, whose gap is 3.54 eV with the supercell's settings. These values leave out spin–orbit coupling, which narrows the ground state's gap by 0.04 eV. Unless it is said below, a deep level stays put while those edges move, so its depth changes by that edge's shift.", "Only the nearest neighbours are listed, so longer bonds may be left out.", "The remaining notes are on the crystal's structure and ground state.", "The gap in r²SCAN is typically 20 to 30% too narrow, by our tests."], "caution": "Some of these results are doubtful; see the notes after them.", "values": {"stable_charges": null, "transition_levels": null, "formation_energy_with_fermi_level_at_valence_band_top_eV": null, "formation_energy_with_fermi_level_in_mid_gap_eV": null}, "structure": {"cell": {"a": 8.207, "b": 10.389, "c": 4.496}, "sites": [["Te", "8a", 0, 0, 0], ["O", "16b", 0.1015, 0.1879, 0.9641]], "relaxed_in": "r²SCAN", "starting_structure": "a calculated one from the Alexandria database"}, "ground_state": {"method": "r²SCAN", "program": "our DFT code", "energy_above_hull_meV_per_atom": 15, "magnetic_order": "none"}, "notes_on_the_results": {"notes": ["The defect's levels aren't settled, since at a charge of −1 the whole cell rearranged. Started from the same rearrangement, the perfect supercell gains nothing that matters in PBEsol, so the rearrangement is the defect's own, and reaches too far for this cell.", "The study goes on without counting those runs of the defect, so none of the numbers below is settled. That leaves no calculated state at a charge of −1, though one there may be stable. It may lie far lower, so any formation energy below may be far too high, and any charge beyond those that were calculated is a guess. As the Fermi level rises through the gap, the defect's charge goes from +1 to 0. (+1/0) lies 3.06 eV above the valence-band top and 1.34 eV below the conduction-band bottom: its electron traps itself on and around one Te (one with 4 O neighbours). That comes from the closed shell's own orbital, counted from the band edge, which avoids the self-interaction that spreads such a carrier. This level moves with that edge, so HSE06's shift is no part of its depth. A missing state could only deepen the donor level.", "At a charge of +1, it has 3 O at 1.94 to 1.99 Å. At a charge of 0 the defect has the trapped electron. 46% of its orbital is on one Te, with 32% in all on two O nearby. The Te's 4 bonds to O, of 1.86 to 2.13 Å, lengthen by between 0.01 and 0.28 Å. The Te moves 0.20 Å relative to those neighbours. Another bond of 2.18 Å, between one O and one Te, shortens by 0.22 Å.", "Formation energy, not settled: 1.30 eV with the Fermi level in mid-gap (−0.90 eV at the valence-band top and 2.16 eV at the conduction-band bottom), under the conditions of growth that favour the defect most, with a chemical potential, counted from the element at 0 K, of −3.02 eV for Li, in equilibrium with elemental Te and solid Li₂Te₂O₅ from the Materials Project. Where the energy is below zero, the defect would form until it had moved the Fermi level.", "At a charge of 0 the defect can capture a hole from the valence-band top, which frees 3.06 eV. Its luminescence isn't settled, since its levels aren't, so these numbers are only for information. The atoms then move, by 5.4 amu^½ Å in mass-weighted distance, and give 1.59 eV to phonons, so the emission peaks at 1.47 eV. Of that relaxation, 0.35 eV is the correction for the cell's size, mostly for the ions' polarisation beyond it. The motion and its forces are only those within the cell. By the forces that set off that motion, the phonons' mean energy is 51 meV, and so the Huang–Rhys factor is 31. That makes the band 0.67 eV wide at half its height in the cold, and 0.77 eV at 300 K. The two states' parabolas cross 0.34 eV up, which is the classical barrier to capture without light. Any error in HSE06's gap passes into these energies.", "At a charge of −1 at least one starting structure didn't settle, or rearranged the whole cell, and is left out.", "These further numbers aren't settled. A state at a charge of −1 isn't counted, since the whole cell rearranged. If it is counted, then by r²SCAN's own states, at +1, 0 and −1, without the trapped one, (+1/−1) lies 1.43 eV below the conduction-band bottom.", "The remaining notes are on the crystal's structure and ground state.", "The crystal lies 15 meV per atom above another structure of this formula, a measured one (COD 1520934) in space group P2_12_12_1.", "Another structure of this formula, a measured one (COD 1530871) in space group P4_32_12, lies 14 meV per atom below the crystal."], "on_the_method": {"known_error": "This sort of defect wasn't checked systematically, but donors' levels deeper than 0.1 eV were 0.4 eV from measured ones on average, and anion vacancies' 0.6 eV; formation energies were 0.5 eV off for Schottky and Frenkel pairs, nearly all in halides, and a like calculation of neutral oxygen vacancies was 0.8 eV off."}}, "run_times": {"this_property": ["Our DFT code, r²SCAN single point (6 atoms, 5×5×5 k-mesh): 5 s on 4 vCPUs (AMD EPYC).", "Our DFT code, HSE06 single point with band energies (6 atoms, 75 k-points, bands at 3 k-points): 23 s on 16 vCPUs (AMD EPYC).", "Our DFT code, r²SCAN single point with band energies (6 atoms, 7×7×7 k-mesh, bands at 4 k-points): 8 s on 4 vCPUs (AMD EPYC).", "Our DFT code, r²SCAN DFPT Γ-point phonons, permittivity and Born charges with their ground state (6 atoms, 5×5×5 k-mesh, further k-points of its own for the field's response): 11 s on 16 vCPUs (AMD EPYC).", "pydefect, finite-size charge corrections, 13 runs: 2 to 3 s each on 4 vCPUs (AMD EPYC), summing to 28 s.", "Its runs, timed or not, include those on the perfect crystal, and any on an element, but not those behind its hull of competing phases."]}}